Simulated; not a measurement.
{"step": "CHCC* → CH* + C2*", "face": "Ru(0001)", "about": "Part of a network of reactions for the thermal atomic layer deposition of Ru on itself. The slab was cut from the crystal at rev-vdW-DF2's lattice (a = 2.711, c = 4.276 Å), and is 6.4 Å thick, with its lowest 50% of atoms held. In rev-vdW-DF2's tests of this slab with Cl, CO and an adatom, a finer k-mesh than the energies' moved an energy of adsorption by up to 0.01 eV (0.5%), a wider cell (where the site was the same) by 0.01 eV (0.6%), and more held layers by 0.07 eV (3.3%), where the percentages are of those energies' mean size.", "method": "Plane-wave PAW DFT in our DFT code. rev-vdW-DF2 made the structures and vibrations, from starts that learned potentials proposed, and r²SCAN+rVV10, optB88-vdW and RPBE are single points on those structures. optB88-vdW is close kin to rev-vdW-DF2, so their agreement shows little, and RPBE has no dispersion, so it binds large fragments too weakly. A star marks what is adsorbed. Each fragment is alone in its cell on a clean face, where a film that grows is crowded and rough. Energies are electronic, with no zero-point energy unless they say so. The slab is Ru64, with its lowest 32 atoms held, in a cell of 1.02 nm² by 22.5 Å, with a dipole correction. Its k-mesh is 2×2 shifted for structures and 3×3 shifted for energies, which are extrapolated from a Gaussian smearing of 0.2 eV. Each energy had a search for lower electronic states. rev-vdW-DF2's also tested for a magnet, and the other methods have spin only where it found one. Wavenumbers are with the slab held still, so by the reduced mass the stretch of a bond to one of its atoms is too low, by up to about half where that atom is much the lighter. Reactants and products are each at their lowest found, and apart, from runs that aren't among those timed here. Atoms count as bonded within 1.22 times the sum of their covalent radii plus 0.1 Å, and hollows of different stacking aren't told apart.", "search": "The learned potential PET-MAD began 18 scans and 40 guesses with the bonds half made, and refined the lowest, which it also tried at 24 other places. Another learned potential climbed from 32 copies of the lowest tops. DFT tried 3 of the lowest paths, and a lower one may exist. Moves between sites and conformers are taken to be faster than the step. One calculator jumped between all these structures, which is the likely cause of any warning on its trajectory's energy.", "known_errors": ["Against 15 barriers of small molecules on Ru, Rh, Ir and NiAl, derived from measurements (three are those of functionals that match molecular beams, one of them RPBE), the mean absolute error was 0.41 eV (46% of the mean size) in rev-vdW-DF2, 0.50 (55%) in r²SCAN+rVV10, 0.35 (39%) in optB88-vdW and 0.16 (18%) in RPBE. On average rev-vdW-DF2 put the 7 from the gas 0.56 eV (77%) too low, the 5 splittings on the surface 0.29 eV (31%) too low and the 3 recombinations 0.28 eV (22%) too high. In rev-vdW-DF2, 29 differences between them of over 0.2 eV (0.87 on average) were 58% off, and 86% had the right sign. So rev-vdW-DF2 missed our pass mark (0.2 eV and 25%, with differences under 50% off and 85% right in sign). RPBE met it. Trends between faces are barely tested. No measured case had a halogen, a precursor or a large ligand, or was on Mo or a silicide.", "A random 162 steps were searched again on PET-MAD alone, about three times as hard and from another seed. In rev-vdW-DF2 its top was over 0.1 eV lower (about 14% of a typical barrier) in 24, and that much higher in 11. Only 10 of the lower ones were converged saddles that lead to the products, and those were at most 0.5 eV lower.", "As a test of the program alone, VASP made r²SCAN+rVV10 single points on the same structures for 1099 steps of smaller fragments without spin. Its barriers differed from our DFT code's by a mean 0.004 eV (0.6% of their mean size), and by at most 0.03."], "outcome": "The top is a saddle that was converged on DFT's forces, with a negative curvature along its mode. DFT relaxations from its two sides gave the structures before and after it. Those could stop at 0.05 eV/Å, so either may be a shelf and no true minimum. The C–C distance is already 2.22 Å in the minimum before this saddle, which is past what counts as a bond. DFT also followed that first stretch, and its top lies 0.12 eV lower in rev-vdW-DF2.", "top_above_the_reactants_eV": {"rev-vdW-DF2": 1.0, "r²SCAN+rVV10": 1.02, "optB88-vdW": 1.01, "RPBE": 1.01, "range": "0.02 eV, 2% of their mean size (0.02 eV without RPBE)"}, "reaction_energy_eV": {"rev-vdW-DF2": -0.22, "r²SCAN+rVV10": -0.32, "optB88-vdW": -0.2, "RPBE": -0.18, "range": "0.14 eV, 61% of their mean size (0.12 eV without RPBE)", "signs": "agree"}, "rates": {"about": "By transition-state theory, at kT/h over the highest in free energy of the top and the two sides, with no tunnelling, diffusion or count of equivalent paths. Where two fragments meet, a constant is per site, and is to be multiplied by both coverages. The adsorbate's atoms vibrate harmonically on a rigid slab, with imaginary modes and those under 50 cm⁻¹ raised to that, which understates the entropy of what is loosely bound.", "°C": [200, 300, 400], "forward": {"rev-vdW-DF2_zero_point_change_to_the_top_eV": -0.05, "rev-vdW-DF2_prefactor_over_the_top_at_300_°C_per_s": "3.3e+12", "log10_rate_constant_per_s": {"rev-vdW-DF2": [2.4, 4.2, 5.4], "r²SCAN+rVV10": [2.2, 4.0, 5.3], "optB88-vdW": [2.3, 4.1, 5.4], "RPBE": [2.3, 4.1, 5.4], "range": [0.2, 0.2, 0.1], "range_without_RPBE": [0.2, 0.2, 0.1]}}, "backward": {"rev-vdW-DF2_zero_point_change_to_the_top_eV": 0.0, "rev-vdW-DF2_prefactor_over_the_top_at_300_°C_per_s": "7.0e+12", "log10_rate_constant_per_s": {"rev-vdW-DF2": [-0.2, 2.1, 3.7], "r²SCAN+rVV10": [-1.4, 1.1, 2.8], "optB88-vdW": [0.0, 2.2, 3.8], "RPBE": [0.1, 2.3, 3.9], "range": [1.5, 1.2, 1.1], "range_without_RPBE": [1.4, 1.1, 1.0]}}}, "in_rev-vdW-DF2": {"apart": {"CHCC*": "C to 3 Ru; C to 2 Ru (×2)", "CH*": "C to 3 Ru", "C2*": "C to 3 Ru (×2)"}, "along_the_path": {"before": {"eV_against_the_top_on_the_structures_mesh": -0.14, "parting_C2–C3_Å": 2.22, "bonded": "C to 3 Ru (×3)"}, "top": {"eV_against_the_top_on_the_structures_mesh": 0.0, "parting_C2–C3_Å": 2.4, "bonded": "C to 3 Ru (×3)"}, "after": {"eV_against_the_top_on_the_structures_mesh": -0.83, "parting_C2–C3_Å": 3.02, "bonded": "C to 3 Ru (×3)"}}, "at_the_top": {"bonds_to_the_slab_Å": {"C1–Ru(s)": [2.01, 2.11, 2.15], "C2–Ru(s)": [2.02, 2.07, 2.25], "C3–Ru(s)": [1.89, 2.01, 2.47]}, "own_bonds_Å": {"C1–C2": 1.37, "C3–H4": 1.1}, "bader_charge_e": -1.25, "bader_charges_e": {"C1": -0.47, "C2": -0.42, "C3": -0.47, "H4": 0.1}, "work_function_eV": {"clean": 5.3, "with_it": 5.22}, "d_band_centre_of_the_bonded_atoms_when_clean_eV": -1.46, "largest_move_of_a_slab_atom_Å": 0.29, "wavenumbers_cm-1": "201i 300 356 371 445 485 500 628 678 823 1257 3031", "structure_Å": "C1 0.00 0.00 1.34; C2 -1.27 0.50 1.44; C3 -1.67 2.87 1.45; H4 -1.49 2.84 2.53; Ru(s) -1.42 -0.89 -0.01; Ru(s) 1.39 -0.76 0.11; Ru(s) 0.08 1.72 0.12; Ru(s) -2.64 1.55 0.29; Ru(s) -1.32 4.10 0.05"}}, "run_times": ["a search for a fragment's poses with the learned potential PET-MAD (68 atoms): 99 s on 16 vCPUs (AMD EPYC).", "a search for a step's saddles with the learned potential PET-MAD (68 atoms): 357 s on 16 vCPUs (AMD EPYC).", "rev-vdW-DF2 search for a saddle and its ends in our DFT code, with the learned potential PET-MAD choosing the steps, 2 runs (68 atoms): 551 to 775 s each on 16 vCPUs (AMD EPYC).", "rev-vdW-DF2 relaxation of a slab in our DFT code (64 atoms): 29 s on 16 vCPUs (AMD EPYC).", "rev-vdW-DF2 single point on a slab in our DFT code, with a search for lower electronic states, 3 runs (64 to 68 atoms): 16 to 310 s each on 16 vCPUs (AMD EPYC).", "r²SCAN+rVV10 single point on a slab in our DFT code, with a search for lower electronic states, 2 runs (64 to 68 atoms): 115 to 130 s each on 16 vCPUs (AMD EPYC).", "optB88-vdW single point on a slab in our DFT code, with a search for lower electronic states, 2 runs (64 to 68 atoms): 32 to 45 s each on 16 vCPUs (AMD EPYC).", "RPBE single point on a slab in our DFT code, with a search for lower electronic states, 2 runs (64 to 68 atoms): 24 to 25 s each on 16 vCPUs (AMD EPYC).", "searches for saddles and their ends with a learned potential, and not DFT (68 atoms): 17 s on one shared H100.", "rev-vdW-DF2 force constants of an adsorbate by finite differences in our DFT code (68 atoms): 284 s on 16 vCPUs (AMD EPYC)."]}